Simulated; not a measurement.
{"formula": "C28H20N2O4", "space_group": "P-1", "property": "refractive index and optical absorption", "method": {"name": "r²SCAN+rVV10 by independent particles, moved to HSE06's gap, without excitons, local fields, phonons or spin–orbit coupling", "program": "dft", "known_error": "In our tests on three crystals of molecules or rare-gas atoms the refractive index was 6 to 9% too high, partly because their relaxed cells are denser than the measured ones."}, "notes": ["Local fields, which are strong in a molecule or a molecular ion, would lower the index most along its bonds, and can halve the birefringence, though they hardly changed a carbonate's.", "The onsets rest on HSE06's gap, which is too narrow in such crystals, and leave out excitons, which lower a real edge and so take back much of that error, or reverse it. In our two tests, that gap lay 0.3 and 0.4 eV above the measured edge of absorption.", "Coordinates of k are in the reciprocal axes of the conventional cell.", "The remaining notes are on the crystal's structure and ground state.", "In a crystal of molecules, the gap in r²SCAN+rVV10 was typically 35 to 45% narrower than by G₀W₀ in our tests."], "structure": {"cell": {"a": 5.471, "b": 7.958, "c": 13.162, "alpha": 73.22, "beta": 82.24, "gamma": 74.44}, "sites": [["C", "2i", -0.002, 0.0986, 0.114], ["C", "2i", 0.0197, 0.7175, 0.6314], ["C", "2i", 0.0608, 0.5322, 0.676], ["C", "2i", 0.0612, 0.7596, 0.306], ["C", "2i", 0.0751, 0.7133, 0.9286], ["C", "2i", 0.095, 0.5625, 0.3483], ["C", "2i", 0.172, 0.9819, 0.8108], ["C", "2i", 0.1732, 0.1923, 0.4381], ["C", "2i", 0.2355, 0.9904, 0.0797], ["C", "2i", 0.2903, 0.471, 0.4165], ["C", "2i", 0.3064, 0.6124, 0.8977], ["C", "2i", 0.3288, 0.2864, 0.4621], ["C", "2i", 0.4054, 0.8835, 0.7804], ["C", "2i", 0.4729, 0.6977, 0.8242], ["H", "2i", 0.0544, 0.3493, 0.0124], ["H", "2i", 0.1371, 0.7921, 0.6513], ["H", "2i", 0.2119, 0.4613, 0.7293], ["H", "2i", 0.202, 0.0478, 0.4728], ["H", "2i", 0.2795, 0.8437, 0.1119], ["H", "2i", 0.3605, 0.4671, 0.9317], ["H", "2i", 0.3433, 0.3797, 0.1986], ["H", "2i", 0.4089, 0.5484, 0.4323], ["H", "2i", 0.4791, 0.2169, 0.5164], ["H", "2i", 0.5337, 0.9536, 0.7249], ["O", "2i", 0.1166, 0.1686, 0.7679], ["O", "2i", 0.175, 0.8497, 0.3323], ["N", "2i", 0.3937, 0.0634, 0.011]], "relaxed_in": "r²SCAN+rVV10", "starting_structure": "a measured one from the Crystallography Open Database"}, "values": {"refractive_index_at_long_wavelengths": 1.88, "electronic_permittivity": 3.52, "refractive_index_at_589_nm": 1.99, "refractive_index_at_589_nm_by_polarisation": {"at 22° from c": 1.7, "at 28° from b": 2.0, "at 31° from a": 2.24}, "birefringence_at_long_wavelengths": 0.364, "birefringence_at_589_nm": 0.539, "abbe_number": 7.9, "onset_of_direct_absorption_at_1_per_μm_eV": 3.24, "onset_above_band_gap_eV": 0.13, "onset_of_direct_absorption_at_10_per_μm_eV": 3.24, "direct_absorption_at_589_nm_per_μm": 0, "efficiency_of_an_ideal_solar_cell_0.5_μm_thick_by_direct_absorption_percent": 2.2}, "ground_state": {"method": "r²SCAN+rVV10", "program": "dft", "energy_above_hull_meV_per_atom": 243, "magnetic_order": "none"}, "notes_on_the_results": {"notes": ["Every transition is moved up by 0.69 eV, which makes the least direct gap 3.24 eV, as in HSE06. The band gap in HSE06 is 3.11 eV, and without phonons nothing is absorbed between the two.", "The transition across r²SCAN+rVV10's least direct gap, at the zone-boundary point k = (0, 0, 0.5), is allowed: its Kane energy 2|p|²/m is 1.67 eV, as a mean over polarisations.", "Some polarisation reaches 1 per μm at 3.24 eV, and at 4.41 eV all of them do, a spread of 1.17 eV. The first polarisation lies at 41° from a and the last at 13° from c, 77° apart. In between, the strongest absorption falls back to 0.83 per μm, at 3.79 eV.", "Up to 10 eV, the mean ε₂, smoothed by 0.1 eV, has 5 peaks, of which the lowest in energy and the most prominent are 5.5 at 3.4 eV, 4.4 at 5.2 eV, 4.5 at 6.2 eV and 1.4 at 7.2 eV.", "Sunlight (AM1.5G) offers 1.3 mA/cm² above the band gap of 3.11 eV, of which a film 500 nm thick on a mirror, with no reflection at its front, absorbs 0.9 by direct transitions. With only the radiative loss of a perfect absorber with that gap, a film's efficiency would be 2.2%."]}, "run_times": {"this_property": ["HSE06 single point with band energies (54 atoms, 24 k-points, bands at 5 k-points): 28 s on 32 vCPUs (AMD EPYC).", "r²SCAN+rVV10 single point with independent-particle optics (54 atoms, 36 k-points, 212 bands, k·p interpolation between the k-points): 31 s on 16 vCPUs (AMD EPYC).", "r²SCAN+rVV10 single point with independent-particle optics (54 atoms, 36 k-points, 1 k-point for the optics, 76 empty bands): 30 s on 16 vCPUs (Intel Xeon).", "Together these used 31 vCPU-minutes."]}}